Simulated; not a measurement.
{"formula": "RbErP2O7", "space_group": "P2_1/c", "property": "electric field gradients and quadrupole couplings", "method": {"name": "r²SCAN", "program": "our DFT code", "known_error": "In our tests on 74 crystals, 83 quadrupole couplings of various elements lay typically 10% from the measured ones, and within 25% four times in five, though small ones can be far off."}, "notes": ["The gradients are for atoms at rest. Vzz is the tensor's principal value of largest size. A coupling is the size of eQVzz/h, for the isotope's tabulated quadrupole moment Q (Stone, IAEA, INDC(NDS)-0833, 2021). A site's number counts its element's sites in the structure's order.", "Any hyperfine field from the 4f moments of Er is left out.", "The remaining notes are on the crystal's structure and ground state.", "Er is calculated as trivalent, with its 4f electrons held in the core, so their moment and levels are left out. Its PAW file is pslibrary's, regenerated with an added f projector that was set by agreement with VASP.", "The gap in r²SCAN is usually too narrow, but the 4f levels that are left out, above all Pr's and Tb's, can really lie inside a wide gap, and make the real one narrower still."], "structure": {"cell": {"a": 7.713, "b": 10.877, "c": 8.665, "beta": 105.56}, "sites": [["Rb", "4e", 0.1872, 0.1787, 0.0606], ["Er", "4e", 0.2339, 0.5971, 0.253], ["P", "4e", 0.1298, 0.6006, 0.8178], ["P", "4e", 0.4362, 0.6377, 0.6877], ["O", "4e", 0.0079, 0.5027, 0.7185], ["O", "4e", 0.077, 0.7286, 0.7497], ["O", "4e", 0.1402, 0.5925, 0.9934], ["O", "4e", 0.3295, 0.5706, 0.8022], ["O", "4e", 0.3301, 0.6097, 0.5173], ["O", "4e", 0.3784, 0.0792, 0.767], ["O", "4e", 0.4482, 0.7266, 0.2303]], "relaxed_in": "r²SCAN", "starting_structure": "a calculated one from the Materials Project"}, "values": {"sites": {"Rb": {"Vzz_1e21_V_per_m2": -3.35, "asymmetry": 0.13, "Vzz_axis": "towards a neighbouring O", "isotope": "87Rb", "quadrupole_coupling_size_MHz": 10.8, "highest_NQR_line_MHz": 5.42}, "Er": {"Vzz_1e21_V_per_m2": null}, "P1": {"Vzz_1e21_V_per_m2": 5.25, "asymmetry": 0.12}, "P2": {"Vzz_1e21_V_per_m2": 5.64, "asymmetry": 0.08}, "O1": {"Vzz_1e21_V_per_m2": 8.43, "asymmetry": 0.09, "isotope": "17O", "quadrupole_coupling_size_MHz": 5.22, "highest_NQR_line_MHz": 1.56}, "O2": {"Vzz_1e21_V_per_m2": 8.4, "asymmetry": 0.18, "isotope": "17O", "quadrupole_coupling_size_MHz": 5.2, "highest_NQR_line_MHz": 1.55}, "O3": {"Vzz_1e21_V_per_m2": 8.61, "asymmetry": 0.2, "isotope": "17O", "quadrupole_coupling_size_MHz": 5.33, "highest_NQR_line_MHz": 1.59}, "O4": {"Vzz_1e21_V_per_m2": 12.8, "asymmetry": 0.52, "isotope": "17O", "quadrupole_coupling_size_MHz": 7.95, "highest_NQR_line_MHz": 2.28}, "O5": {"Vzz_1e21_V_per_m2": 8.64, "asymmetry": 0.11, "isotope": "17O", "quadrupole_coupling_size_MHz": 5.35, "highest_NQR_line_MHz": 1.6}, "O6": {"Vzz_1e21_V_per_m2": 8.43, "asymmetry": 0.19, "isotope": "17O", "quadrupole_coupling_size_MHz": 5.22, "highest_NQR_line_MHz": 1.55}, "O7": {"Vzz_1e21_V_per_m2": 8.61, "asymmetry": 0.17, "isotope": "17O", "quadrupole_coupling_size_MHz": 5.33, "highest_NQR_line_MHz": 1.59}}}, "ground_state": {"method": "r²SCAN", "program": "our DFT code", "energy_above_hull_meV_per_atom": 0, "magnetic_order_without_4f_moments": "none"}, "notes_on_the_results": {"notes": ["In 10²¹ V/m², Vzz comes out as +7.77 (asymmetry 0.68) at Er. That isn't given as a value, since the 4f electrons are frozen as a round shell, which leaves out their own gradient.", "Among the atoms of Rb, Vzz lies along 2 different directions."]}, "run_times": {"this_property": ["Our DFT code, r²SCAN single point with electric field gradients (44 atoms, 60 k-points): 23 s on 16 vCPUs (AMD EPYC)."]}}